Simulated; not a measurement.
{"formula": "Sb2S3", "space_group": "C2/m", "property": "band gap", "method": {"name": "HSE06, without phonons or spin–orbit coupling, but for the values that name the coupling", "program": "dft", "known_error": "In our tests on 150 semiconductors to which it gave 1 to 4 eV, HSE06 missed the measured gap by 0.3 eV on average, and was up to about 1 eV too narrow in ionic ones."}, "notes": ["HSE06's band edges were sought on its k-mesh, at points where the ground state's bands lie at or near their edges, and where its own levels pointed to a narrower gap. So a place that symmetry doesn't fix is usually taken from those bands, and is only rough.", "The change that spin–orbit coupling makes to the gap is from HSE06 made self-consistent with it.", "In our tests on 16 gaps under 4 eV, HSE06 with the coupling was 0.2 eV narrower than measured on average, and it can be 1 eV narrower in an ionic crystal.", "Coordinates of k are in the reciprocal axes of the conventional cell."], "caution": "The crystal's structure or ground state is in some doubt; see the notes after the results.", "structure": {"cell": {"a": 14.374, "b": 3.793, "c": 9.482, "beta": 97.82}, "sites": [["Sb", "4i", 0.0068, 0, 0.2928], ["Sb", "4i", 0.2461, 0, 0.6832], ["S", "4i", 0.1509, 0, 0.1715], ["S", "4i", 0.3533, 0, 0.5034], ["S", "4i", 0.4301, 0, 0.1468]], "relaxed_in": "r²SCAN+rVV10", "starting_structure": "a guess, made by putting other elements into another crystal's structure, and relaxing or resizing it with learned potentials"}, "values": {"band_gap_eV": 1.76, "gap_type": "direct", "valence_top_at": "near k = (0.79, 0, −0.11)", "conduction_bottom_at": "near k = (0.79, 0, −0.11)", "least_direct_gap_eV": 1.76, "band_gap_with_spin_orbit_eV": 1.71, "least_direct_gap_with_spin_orbit_eV": 1.71}, "measured": ["Measured on Sb2S3 (Pnma): band gap 1.78 eV (298 K, direct).", "Measured on Sb2S3 (Pnma): band gap 1.7 eV (0 K).", "Measured on Sb2S3 (Pnma): smallest direct gap 1.72 eV (single crystal, direct, optical absorption).", "Measured on Sb2S3 (Pnma): smallest direct gap 1.72 eV (single crystal, optical absorption)."], "ground_state": {"method": "r²SCAN+rVV10", "program": "dft", "energy_above_hull_meV_per_atom": 41, "band_gap_eV": 1.35, "band_gap_with_spin_orbit_eV": 1.31, "magnetic_order": "none"}, "notes_on_the_results": {"notes": ["The remaining notes are on the crystal's structure and ground state.", "Started from a learned potential's guess instead, DFT relaxes the crystal into another form, with space group C2/m and 24.91 Å³ per atom, which is 13 meV per atom lower.", "The crystal lies 41 meV per atom above another structure of this formula, one from the Materials Project in space group Pnma."]}, "run_times": {"this_property": ["HSE06 single point with band energies, 2 runs (10 atoms): 13 s (25 k-points, bands at 3 k-points) and 26 s (60 k-points, bands at 6 k-points) on 16 vCPUs (AMD EPYC).", "HSE06+SOC single point with band energies (10 atoms, 25 k-points, bands at 3 k-points): 92 s on 16 vCPUs (AMD EPYC).", "Together these used 35 vCPU-minutes."]}}